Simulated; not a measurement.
{"formula": "Bi6HfO8(PO4)2", "space_group": "C2", "property": "point defect", "of": {"defect": "Sn on Bi's site", "site": ["Bi", "4c", 0.0089, 0, 0.3503]}, "method": {"name": "HSE06 supercell at one k-point, with the atoms held where r²SCAN left them after a search in PBEsol, and corrected for its size", "program": "VASP 6.6.1, with our DFT code for the band gap and the permittivities, and pydefect 0.10.1 for the correction"}, "notes": ["Charges from +1 to −1 were calculated, in a supercell of 75 atoms whose images lie 11.3 Å apart. There, at one mean-value k-point, away from Γ, VASP relaxed twelve defect structures with PBEsol, and then, with r²SCAN, the best at each charge that the defect held. A relaxation stops, often at its first step in the second functional, once it is predicted to gain under 4 meV more in the first or 8 meV in the second, and that gain is counted. One that runs out of steps may have up to 50 meV left. The size correction (after Kumagai and Oba) uses a static permittivity of 19 to 47 by axis. Of three sites it is on the one that is lowest at a charge of −1, by 0.02 and 0.23 eV in PBEsol. Its other charges were started only there, and on another site its levels may differ.", "Only the nearest neighbours are listed, so longer bonds may be left out.", "In such a compound of Bi, HSE06's gap may be too wide as well as too narrow, and the levels' depths err with it.", "The remaining notes are on the crystal's structure and ground state.", "With spin–orbit coupling a gap in r²SCAN is usually too narrow, so it needn't be nearer the real one than the gap without."], "structure": {"cell": {"a": 15.581, "b": 5.458, "c": 11.429, "beta": 132.78}, "sites": [["Bi", "4c", 0.0089, 0, 0.3503], ["Bi", "4c", 0.1654, 0.4974, 0.6786], ["Bi", "4c", 0.1799, 0.5556, 0.0174], ["Hf", "2a", 0, 0.9827, 0], ["P", "4c", 0.1326, 0.4794, 0.2774], ["O", "2b", 0, 0.2493, 0.5], ["O", "2b", 0, 0.7638, 0.5], ["O", "4c", 0.0507, 0.6972, 0.166], ["O", "4c", 0.0683, 0.2427, 0.172], ["O", "4c", 0.1383, 0.4644, 0.4144], ["O", "4c", 0.1465, 0.7367, 0.8189], ["O", "4c", 0.1474, 0.2304, 0.8142], ["O", "4c", 0.1529, 0.9294, 0.058], ["O", "4c", 0.2486, 0.5017, 0.318]], "relaxed_in": "r²SCAN", "starting_structure": "a guess, made by putting other elements into another crystal's structure, and relaxing or resizing it with learned potentials"}, "values": {"host_band_gap_eV": 4.11, "stable_charges": [1, -1], "further_charges_may_be_stable": true, "transition_levels": [{"charges": "+1/-1", "above_valence_band_eV": 2.06, "below_conduction_band_eV": 2.05}]}, "ground_state": {"method": "r²SCAN", "program": "our DFT code", "energy_above_hull_meV_per_atom": 0, "magnetic_order": "none"}, "notes_on_the_results": {"notes": ["VASP then ran HSE06 on three of the defect's structures and on the perfect cell, with the atoms held. Those are the states that were stable in r²SCAN or might become so, and the hybrid hasn't tested any other charge. The valence-band top is the perfect cell's highest level, moved by r²SCAN's step from its k-point to the true top, and the gap of 4.1 eV is HSE06's by our DFT code. These values leave out spin–orbit coupling, which narrows the ground state's gap by 0.35 eV.", "As the Fermi level rises through the gap, the defect's charge goes from +1 to −1. (+1/−1) lies 2.06 eV above the valence-band top and 2.05 eV below the conduction-band bottom. It takes more than one electron at once, but there the charge 0 lies 0.05 eV higher, so near that a negative U isn't shown.", "Counting from the valence-band top, the study from r²SCAN's energies, in the same gap, has (+1/0) at 1.93 eV; (0/−1) at 1.99 eV.", "At a charge of −1, it has 4 O at 2.24 to 2.31 Å, where Bi had 4 O at 2.20 to 2.30 Å. At a charge of +1, it has 5 O at 1.99 to 2.12 Å, where Bi had 4 O at 2.20 to 2.30 Å, and lies 0.4 Å off the site, and one O atom has moved 1.0 Å towards the defect's site.", "The remaining notes are on the crystal's structure and ground state.", "Without spin–orbit coupling, a wide gap in r²SCAN of an oxide of Bi is typically within about 10% of the measured edge of absorption."], "on_the_method": {"known_error": "Twenty donors' levels were 0.13 eV from measured ones on average, but the eight deeper than 0.1 eV were 0.3 off and the worst 1.2."}}, "run_times": {"this_property": ["Our DFT code, r²SCAN single point (25 atoms, 24 k-points): 18 s on 4 vCPUs (AMD EPYC).", "Our DFT code, HSE06 single point with band energies (25 atoms, 24 k-points, bands at 1 k-point): 2.7 min on 16 vCPUs (AMD EPYC).", "Our DFT code, r²SCAN single point with band energies (25 atoms, 72 k-points, bands at 4 k-points): 15 s on 16 vCPUs (AMD EPYC).", "Our DFT code, r²SCAN DFPT Γ-point phonons, permittivity and Born charges with their ground state (25 atoms, 24 k-points, further k-points of its own for the field's response): 1.8 min on 16 vCPUs (AMD EPYC).", "Our DFT code, r²SCAN DFPT Γ-point phonons with their ground state (25 atoms, 120 k-points): 4.3 min on 16 vCPUs (AMD EPYC).", "pydefect, finite-size charge corrections, 13 runs: 2 to 3 s each on 4 vCPUs, summing to 30 s.", "Its runs, timed or not, include those on the perfect crystal, and the semilocal search for the defect's structures."]}}